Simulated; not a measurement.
{"step": "COOH* → COH* + O*", "face": "Rh(111)", "about": "Part of a network of reactions for the thermal atomic layer deposition of Rh on itself. The slab was cut from the crystal at rev-vdW-DF2's lattice (a = 3.811 Å), and is 6.6 Å thick, with its lowest 50% of atoms held. In rev-vdW-DF2's tests of this slab with Cl, CO and an adatom, a finer k-mesh than the energies' moved an energy of adsorption by up to 0.01 eV (0.6%), a wider cell (where the site was the same) by 0.04 eV (2.1%), and more held layers by 0.06 eV (3.0%), where the percentages are of those energies' mean size. The clean slab has no moment in rev-vdW-DF2, but r²SCAN+rVV10 has a magnetic state that is 3 meV an atom lower, which isn't used.", "method": "Plane-wave PAW DFT in our DFT code. rev-vdW-DF2 made the structures and vibrations, from starts that learned potentials proposed, and r²SCAN+rVV10, optB88-vdW and RPBE are single points on those structures. optB88-vdW is close kin to rev-vdW-DF2, so their agreement shows little, and RPBE has no dispersion, so it binds large fragments too weakly. A star marks what is adsorbed. Each fragment is alone in its cell on a clean face, where a film that grows is crowded and rough. Energies are electronic, with no zero-point energy unless they say so. The slab is Rh64, with its lowest 32 atoms held, in a cell of 1.01 nm² by 22.5 Å, with a dipole correction. Its k-mesh is 2×2 shifted for structures and 3×3 shifted for energies, which are extrapolated from a Gaussian smearing of 0.2 eV. Each energy had a search for lower electronic states. rev-vdW-DF2's also tested for a magnet, and the other methods have spin only where it found one. Wavenumbers are with the slab held still, so by the reduced mass the stretch of a bond to one of its atoms is too low, by up to about half where that atom is much the lighter. Reactants and products are each at their lowest found, and apart, from runs that aren't among those timed here. Atoms count as bonded within 1.22 times the sum of their covalent radii plus 0.1 Å, and hollows of different stacking aren't told apart.", "search": "The learned potential PET-MAD began 18 scans and 40 guesses with the bonds half made, and refined the lowest, which it also tried at 24 other places. Another learned potential climbed from 32 copies of the lowest tops. DFT tried 4 of the lowest paths, and a lower one may exist. Moves between sites and conformers are taken to be faster than the step. One calculator jumped between all these structures, which is the likely cause of any warning on its trajectory's energy.", "known_errors": ["Against 15 barriers of small molecules on Ru, Rh, Ir and NiAl, derived from measurements (three are those of functionals that match molecular beams, one of them RPBE), the mean absolute error was 0.41 eV (46% of the mean size) in rev-vdW-DF2, 0.50 (55%) in r²SCAN+rVV10, 0.35 (39%) in optB88-vdW and 0.16 (18%) in RPBE. On average rev-vdW-DF2 put the 7 from the gas 0.56 eV (77%) too low, the 5 splittings on the surface 0.29 eV (31%) too low and the 3 recombinations 0.28 eV (22%) too high. In rev-vdW-DF2, 29 differences between them of over 0.2 eV (0.87 on average) were 58% off, and 86% had the right sign. So rev-vdW-DF2 missed our pass mark (0.2 eV and 25%, with differences under 50% off and 85% right in sign). RPBE met it. Trends between faces are barely tested. No measured case had a halogen, a precursor or a large ligand, or was on Mo or a silicide.", "A random 162 steps were searched again on PET-MAD alone, about three times as hard and from another seed. In rev-vdW-DF2 its top was over 0.1 eV lower (about 14% of a typical barrier) in 24, and that much higher in 11. Only 10 of the lower ones were converged saddles that lead to the products, and those were at most 0.5 eV lower.", "As a test of the program alone, VASP made r²SCAN+rVV10 single points on the same structures for 1099 steps of smaller fragments without spin. Its barriers differed from our DFT code's by a mean 0.004 eV (0.6% of their mean size), and by at most 0.03."], "outcome": "The top is a saddle that was converged on DFT's forces, with a negative curvature along its mode. DFT relaxations from its two sides gave the structures before and after it. Those could stop at 0.05 eV/Å, so either may be a shelf and no true minimum.", "top_above_the_reactants_eV": {"rev-vdW-DF2": 1.54, "r²SCAN+rVV10": 1.59, "optB88-vdW": 1.59, "RPBE": 1.72, "range": "0.18 eV, 11% of their mean size (0.05 eV without RPBE)"}, "reaction_energy_eV": {"rev-vdW-DF2": -0.1, "r²SCAN+rVV10": -0.14, "optB88-vdW": -0.04, "RPBE": 0.09, "range": "0.23 eV, of values near zero (0.10 eV without RPBE)", "signs": "differ, but only by RPBE's"}, "rates": {"about": "By transition-state theory, at kT/h over the highest in free energy of the top and the two sides, with no tunnelling, diffusion or count of equivalent paths. Where two fragments meet, a constant is per site, and is to be multiplied by both coverages. The adsorbate's atoms vibrate harmonically on a rigid slab, with imaginary modes and those under 50 cm⁻¹ raised to that, which understates the entropy of what is loosely bound.", "°C": [200, 300, 400], "forward": {"rev-vdW-DF2_zero_point_change_to_the_top_eV": -0.09, "rev-vdW-DF2_prefactor_over_the_top_at_300_°C_per_s": "3.9e+12", "log10_rate_constant_per_s": {"rev-vdW-DF2": [-2.9, -0.2, 1.8], "r²SCAN+rVV10": [-3.4, -0.6, 1.4], "optB88-vdW": [-3.5, -0.6, 1.4], "RPBE": [-4.8, -1.7, 0.5], "range": [1.9, 1.5, 1.3], "range_without_RPBE": [0.6, 0.4, 0.4]}}, "backward": {"rev-vdW-DF2_zero_point_change_to_the_top_eV": -0.01, "rev-vdW-DF2_prefactor_over_the_top_at_300_°C_per_s": "4.3e+12", "log10_rate_constant_per_s": {"rev-vdW-DF2": [-4.8, -1.7, 0.4], "r²SCAN+rVV10": [-5.7, -2.5, -0.2], "optB88-vdW": [-4.6, -1.6, 0.5], "RPBE": [-4.7, -1.6, 0.5], "range": [1.1, 0.9, 0.7], "range_without_RPBE": [1.1, 0.9, 0.7]}}}, "in_rev-vdW-DF2": {"apart": {"COOH*": "O to 1 Rh; C to 1 Rh", "COH*": "C to 3 Rh", "O*": "O to 3 Rh"}, "along_the_path": {"before": {"eV_against_the_top_on_the_structures_mesh": -1.39, "parting_O1–C2_Å": 1.27, "bonded": "O to 1 Rh; C to 1 Rh"}, "top": {"eV_against_the_top_on_the_structures_mesh": 0.0, "parting_O1–C2_Å": 1.83, "bonded": "O to 2 Rh; C to 2 Rh"}, "after": {"eV_against_the_top_on_the_structures_mesh": -1.49, "parting_O1–C2_Å": 2.87, "bonded": "O to 3 Rh; C to 3 Rh"}}, "at_the_top": {"bonds_to_the_slab_Å": {"O1–Rh(s)": [2.01, 2.11], "C2–Rh(s)": [1.93, 2.0]}, "own_bonds_Å": {"C2–O3": 1.31, "O3–H4": 0.98}, "bader_charge_e": -0.65, "bader_charges_e": {"O1": -0.77, "C2": 0.61, "O3": -1.09, "H4": 0.59}, "work_function_eV": {"clean": 5.43, "with_it": 5.03}, "d_band_centre_of_the_bonded_atoms_when_clean_eV": -1.77, "largest_move_of_a_slab_atom_Å": 0.15, "wavenumbers_cm-1": "546i 95 175 265 297 340 416 468 516 1136 1315 3512", "structure_Å": "O1 0.00 0.00 1.50; C2 1.05 -1.50 1.53; O3 1.08 -1.83 2.80; H4 0.24 -1.56 3.24; Rh(s) -0.37 -1.55 0.12; Rh(s) 1.02 0.91 0.03; Rh(s) 2.38 -1.48 0.13"}}, "run_times": ["a search for a fragment's poses with the learned potential PET-MAD (68 atoms): 197 s on 16 vCPUs (AMD EPYC).", "a search for a step's saddles with the learned potential PET-MAD (68 atoms): 1,038 s on 16 vCPUs (AMD EPYC).", "rev-vdW-DF2 search for a saddle and its ends in our DFT code, with the learned potential PET-MAD choosing the steps, 2 runs (68 atoms): 555 to 1,296 s each on 16 vCPUs (AMD EPYC).", "rev-vdW-DF2 relaxation of a slab in our DFT code (64 atoms): 27 s on 16 vCPUs (AMD EPYC).", "rev-vdW-DF2 single point on a slab in our DFT code, with a search for lower electronic states, 3 runs (64 to 68 atoms): 21 to 375 s each on 16 vCPUs (AMD EPYC).", "r²SCAN+rVV10 single point on a slab in our DFT code, with a search for lower electronic states, 2 runs (64 to 68 atoms): 103 to 212 s each on 16 vCPUs (AMD EPYC).", "optB88-vdW single point on a slab in our DFT code, with a search for lower electronic states, 2 runs (64 to 68 atoms): 43 to 97 s each on 16 vCPUs (AMD EPYC, Intel Xeon).", "RPBE single point on a slab in our DFT code, with a search for lower electronic states, 2 runs (64 to 68 atoms): 26 to 48 s each on 16 vCPUs (AMD EPYC).", "searches for saddles and their ends with a learned potential, and not DFT (68 atoms): 15 s on one shared H100.", "rev-vdW-DF2 force constants of an adsorbate by finite differences in our DFT code (68 atoms): 426 s on 16 vCPUs (AMD EPYC)."]}